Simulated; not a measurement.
{"material": "amorphous Ge₀.₇Zr₀.₃O₂ on GaN", "family": "amorphous insulators on GaN and silicon carbide", "design": {"channel": "GaN", "host": "Ge", "guest": "Zr", "share": 0.3, "nitrogen": 0}, "what": "band alignment of amorphous Ge₀.₇Zr₀.₃O₂ on GaN(0001)", "method": "The line-up is the mean of 10 stacks in r²SCAN, and the insulator's edges are the median of 6 vibrating cells in dielectric-dependent PBE0. All were quenched with the learned potential PET-MAD. The channel's edges are HSE06's, with spin–orbit coupling. The code is our DFT code, but for the channel's lattice and spin–orbit shift and the permittivity, which are VASP's. The interfaces are abrupt, with no interlayer. A stack has a gap if r²SCAN gives it over 0.3 eV at its one k-point. The others are averaged in, and the barriers are unsound if they are the majority. The optical permittivity is from r²SCAN in VASP.", "check_against_measurements": {"summary": "Barriers for holes were compared with 18 photoemission values from three groups, mostly of simple oxides on GaN. A change of insulator within one group's values was 0.63 eV off, against 1.03 eV for predicting no change, but among the metal oxides alone it was hardly better than predicting no change. Barriers for electrons failed the same check (1.6 eV off, no better than no change), and oxynitrides, the interface's own dipole and the other properties are unchecked.", "properties": {"barrier for holes": {"bar": "missed, with an error in a change of 0.63 eV, where 0.5 was allowed and predicting no change gives 1.03", "least_change_taken_as_resolved": "0.65 eV"}}, "failed": {"barrier for electrons": "an error in a change of 1.63 eV, against a bar of 0.50 and 1.60 for predicting no change"}}, "known_limit": "Against 12 measured cases on GaN and SiC, ten of this method's conduction edges were within about 0.8 eV, as often high as low. MgO's was about 3 eV too low, and that of an oxide of Al and Ti 1.5 eV too high. So a change in the barrier for electrons between insulators was no better than predicting none.", "caveats": ["By our own rule, a cell is partly crystallised if its cations' strongest Bragg peak is over half a perfect crystal's. Glassy ones have 0.15 to 0.4 of it, and some lie between.", "The hybrid's gaps of these glasses can miss those of real films by about 2 eV either way. Silica's is 9.9 eV against a measured 8.9 (Afanas'ev and Stesmans, 2000), and MgO's barriers on GaN are 2.3 eV for holes and 0.1 for electrons, against a measured 1.2 and 2.8 (Supardan and colleagues, 2019)."], "percent_of_stacks_with_a_gap": 100.0, "channel_gap_ev": 3.154, "values": {"electron_barrier_ev": 1.368, "hole_barrier_ev": 1.819, "insulator_gap_ev": 6.341, "density_g_cm3": 3.943, "optical_permittivity": 2.972}, "standard_errors_of_sampling": {"electron_barrier_ev": 0.131, "hole_barrier_ev": 0.121, "insulator_gap_ev": 0.116, "density_g_cm3": 0.102, "optical_permittivity": 0.069}, "partly_crystallised_but_counted_with_the_rest": {"stacks": "0 of 10", "cells_of_the_glass": "0 of 6"}, "definitions": "The barrier for holes is the channel's valence edge less the insulator's, and that for electrons is the insulator's conduction edge less the channel's. By our own rule, the glass's valence edge passes over one filled level for every 20 anions, which in oxides usually puts it 0.2 to 0.7 eV under the highest, and with nitrogen can put it further. Its conduction edge passes over up to as many empty levels that are spread over fewer than ten atoms.", "run_times": ["r²SCAN and HSE06 on the channel's crystal in our DFT code (4 atoms): 11 s on 16 vCPUs (Intel Xeon).", "melt, quench and vibrations of the glass with PET-MAD, 6 runs (111 atoms): 2,036 to 2,471 s each on 4 vCPUs (AMD EPYC).", "r²SCAN relaxation of the glass in our DFT code, 6 runs (111 atoms): 193 to 718 s each on 16 vCPUs (AMD EPYC, Intel Xeon).", "levels of the glass in our DFT code, once with HSE06 and twice with dielectric-dependent PBE0, 6 runs (111 atoms): 294 to 1,999 s each on 16 vCPUs (AMD EPYC, Intel Xeon).", "melt and quench of the insulator on the channel with PET-MAD, 10 runs (297 atoms): 1,372 to 2,050 s each on 16 vCPUs (AMD EPYC).", "r²SCAN relaxation of the stack in our DFT code, 10 runs (387 atoms): 404 to 2,737 s each on 16 vCPUs (AMD EPYC, Intel Xeon)."]}